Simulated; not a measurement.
{"material": "amorphous Zr₀.₈Hf₀.₂O₂ on GaN", "family": "amorphous insulators on GaN and silicon carbide", "design": {"channel": "GaN", "host": "Zr", "guest": "Hf", "share": 0.2, "nitrogen": 0}, "what": "one periodic stack of amorphous Zr₀.₈Hf₀.₂O₂ and GaN(0001), with two interfaces", "formula": "Ga120Hf7Zr28H18N120O79", "method": "Quenched from the melt with the learned potential PET-MAD, and partly relaxed in r²SCAN with the channel's inner planes held. The barriers use this stack's line-up, HSE06 edges for the channel, and dielectric-dependent PBE0 edges for the vibrating glass. The channel is two mirrored halves, whose backs are capped with hydrogen and face each other across a gap.", "check_against_measurements": {"summary": "Barriers for holes were compared with 18 photoemission values from three groups, mostly of simple oxides on GaN. A change of insulator within one group's values was 0.63 eV off, against 1.03 eV for predicting no change, but among the metal oxides alone it was hardly better than predicting no change. Barriers for electrons failed the same check (1.6 eV off, no better than no change), and oxynitrides, the interface's own dipole and the other properties are unchecked.", "properties": {"barrier for holes": {"bar": "missed, with an error in a change of 0.63 eV, where 0.5 was allowed and predicting no change gives 1.03", "least_change_taken_as_resolved": "0.65 eV"}}, "failed": {"barrier for electrons": "an error in a change of 1.63 eV, against a bar of 0.50 and 1.60 for predicting no change"}}, "caveats": ["The hybrid's gaps of these glasses can miss those of real films by about 2 eV either way. Silica's is 9.9 eV against a measured 8.9 (Afanas'ev and Stesmans, 2000), and MgO's barriers on GaN are 2.3 eV for holes and 0.1 for electrons, against a measured 1.2 and 2.8 (Supardan and colleagues, 2019)."], "caution": "Some of these results are doubtful; see the notes after them.", "against_photoemission": "This very pair wasn't compared. In the check's ZrO₂ on GaN, the insulator's conduction edge over the channel's valence edge is 0.32 eV below one group's measured value, and the barrier for holes is 0.75 eV above one group's measured value. This design may miss by another amount.", "quench_ps": 13.8, "barriers_ev": {"electrons": 1.117, "holes": 1.252}, "r2scan_gap_at_one_k_point_ev": 2.431, "largest_force_left_ev_angstrom": 0.072, "structure_from_learned_potential": {"lattice_angstrom": [[9.567, 5.524, 0.0], [-9.567, 5.524, 0.0], [0.0, 0.0, 44.769]], "sites_fractional": [["Ga", 0.9961, 0.4974, 0.6279], ["Ga", 0.1657, 0.8306, 0.626], ["Ga", 0.9945, 0.0002, 0.6265], ["Ga", 0.1597, 0.3274, 0.6277], ["Ga", 0.3298, 0.6606, 0.6272], ["Ga", 0.3274, 0.161, 0.6261], ["Ga", 0.4959, 0.4973, 0.6263], ["Ga", 0.6625, 0.8289, 0.6265], ["Ga", 0.4986, 0.9967, 0.6251], ["Ga", 0.6623, 0.329, 0.6258], ["Ga", 0.8307, 0.6645, 0.6261], ["Ga", 0.8285, 0.1632, 0.6279], ["N", 0.1635, 0.6618, 0.6127], ["N", 0.3313, 0.9961, 0.6118], ["N", 0.162, 0.1647, 0.6118], ["N", 0.3275, 0.4939, 0.613], ["N", 0.4953, 0.8275, 0.6122], ["N", 0.4952, 0.3295, 0.6124], ["N", 0.6642, 0.6635, 0.6121], ["N", 0.8275, 0.9982, 0.6119], ["N", 0.6647, 0.1644, 0.6122], ["N", 0.8304, 0.497, 0.6125], ["N", 0.9984, 0.8329, 0.6133], ["N", 0.9948, 0.33, 0.6131], ["Ga", 0.1663, 0.6656, 0.569], ["Ga", 0.3331, 0.9996, 0.5685], ["Ga", 0.166, 0.1668, 0.5687], ["Ga", 0.3322, 0.499, 0.5691], ["Ga", 0.4995, 0.8322, 0.5687], ["Ga", 0.4993, 0.3328, 0.5688], ["Ga", 0.6665, 0.6665, 0.5687], ["Ga", 0.8326, 0.0002, 0.5688], ["Ga", 0.6672, 0.1665, 0.5686], ["Ga", 0.8335, 0.4996, 0.5689], ["Ga", 0.9999, 0.8337, 0.569], ["Ga", 0.9993, 0.3328, 0.5694], ["N", 0.0, 0.5, 0.5544], ["N", 0.1667, 0.8333, 0.5544], ["N", 0.0, 0.0, 0.5544], ["N", 0.1667, 0.3333, 0.5544], ["N", 0.3333, 0.6667, 0.5544], ["N", 0.3333, 0.1667, 0.5544], ["N", 0.5, 0.5, 0.5544], ["N", 0.6667, 0.8333, 0.5544], ["N", 0.5, 0.0, 0.5544], ["N", 0.6667, 0.3333, 0.5544], ["N", 0.8333, 0.6667, 0.5544], ["N", 0.8333, 0.1667, 0.5544], ["Ga", 0.0, 0.5, 0.5107], ["Ga", 0.1667, 0.8333, 0.5107], ["Ga", 0.0, 0.0, 0.5107], ["Ga", 0.1667, 0.3333, 0.5107], ["Ga", 0.3333, 0.6667, 0.5107], ["Ga", 0.3333, 0.1667, 0.5107], ["Ga", 0.5, 0.5, 0.5107], ["Ga", 0.6667, 0.8333, 0.5107], ["Ga", 0.5, 0.0, 0.5107], ["Ga", 0.6667, 0.3333, 0.5107], ["Ga", 0.8333, 0.6667, 0.5107], ["Ga", 0.8333, 0.1667, 0.5107], ["N", 0.1667, 0.6667, 0.4964], ["N", 0.3333, 1.0, 0.4964], ["N", 0.1667, 0.1667, 0.4964], ["N", 0.3333, 0.5, 0.4964], ["N", 0.5, 0.8333, 0.4964], ["N", 0.5, 0.3333, 0.4964], ["N", 0.6667, 0.6667, 0.4964], ["N", 0.8333, 1.0, 0.4964], ["N", 0.6667, 0.1667, 0.4964], ["N", 0.8333, 0.5, 0.4964], ["N", 0.0, 0.8333, 0.4964], ["N", 1.0, 0.3333, 0.4964], ["Ga", 0.1667, 0.6667, 0.4527], ["Ga", 0.3333, 1.0, 0.4527], ["Ga", 0.1667, 0.1667, 0.4527], ["Ga", 0.3333, 0.5, 0.4527], ["Ga", 0.5, 0.8333, 0.4527], ["Ga", 0.5, 0.3333, 0.4527], ["Ga", 0.6667, 0.6667, 0.4527], ["Ga", 0.8333, 1.0, 0.4527], ["Ga", 0.6667, 0.1667, 0.4527], ["Ga", 0.8333, 0.5, 0.4527], ["Ga", 0.0, 0.8333, 0.4527], ["Ga", 1.0, 0.3333, 0.4527], ["N", 0.0, 0.5, 0.4384], ["N", 0.1667, 0.8333, 0.4384], ["N", 0.0, 0.0, 0.4384], ["N", 0.1667, 0.3333, 0.4384], ["N", 0.3333, 0.6667, 0.4384], ["N", 0.3333, 0.1667, 0.4384], ["N", 0.5, 0.5, 0.4384], ["N", 0.6667, 0.8333, 0.4384], ["N", 0.5, 0.0, 0.4384], ["N", 0.6667, 0.3333, 0.4384], ["N", 0.8333, 0.6667, 0.4384], ["N", 0.8333, 0.1667, 0.4384], ["Ga", 0.0, 0.5, 0.3947], ["Ga", 0.1667, 0.8333, 0.3947], ["Ga", 0.0, 0.0, 0.3947], ["Ga", 0.1667, 0.3333, 0.3947], ["Ga", 0.3333, 0.6667, 0.3947], ["Ga", 0.3333, 0.1667, 0.3947], ["Ga", 0.5, 0.5, 0.3947], ["Ga", 0.6667, 0.8333, 0.3947], ["Ga", 0.5, 0.0, 0.3947], ["Ga", 0.6667, 0.3333, 0.3947], ["Ga", 0.8333, 0.6667, 0.3947], ["Ga", 0.8333, 0.1667, 0.3947], ["N", 0.1667, 0.6667, 0.3804], ["N", 0.3333, 1.0, 0.3804], ["N", 0.1667, 0.1667, 0.3804], ["N", 0.3333, 0.5, 0.3804], ["N", 0.5, 0.8333, 0.3804], ["N", 0.5, 0.3333, 0.3804], ["N", 0.6667, 0.6667, 0.3804], ["N", 0.8333, 1.0, 0.3804], ["N", 0.6667, 0.1667, 0.3804], ["N", 0.8333, 0.5, 0.3804], ["N", 0.0, 0.8333, 0.3804], ["N", 1.0, 0.3333, 0.3804], ["H", 0.3333, 1.0, 0.3576], ["H", 0.1667, 0.1667, 0.3576], ["H", 0.3333, 0.5, 0.3576], ["H", 0.5, 0.8333, 0.3576], ["H", 0.6667, 0.6667, 0.3576], ["H", 0.6667, 0.1667, 0.3576], ["H", 0.8333, 0.5, 0.3576], ["H", 0.0, 0.8333, 0.3576], ["H", 1.0, 0.3333, 0.3576], ["Ga", 0.0048, 0.5009, 0.9992], ["Ga", 0.1673, 0.8331, 0.0001], ["Ga", 0.006, 0.0032, 0.9997], ["Ga", 0.1703, 0.3369, 0.0003], ["Ga", 0.3408, 0.671, 0.9984], ["Ga", 0.3377, 0.1721, 0.9992], ["Ga", 0.5077, 0.5079, 0.9988], ["Ga", 0.6734, 0.8394, 0.0017], ["Ga", 0.5001, 0.0027, 0.9997], ["Ga", 0.6736, 0.3382, 0.9994], ["Ga", 0.838, 0.671, 0.0006], ["Ga", 0.8363, 0.1697, 0.0031], ["N", 0.1715, 0.6665, 0.0137], ["N", 0.3339, 0.0037, 0.0139], ["N", 0.1718, 0.17, 0.0141], ["N", 0.3399, 0.5053, 0.0136], ["N", 0.5043, 0.839, 0.0141], ["N", 0.5067, 0.3394, 0.0131], ["N", 0.6707, 0.6709, 0.0147], ["N", 0.8397, 0.0043, 0.0154], ["N", 0.6666, 0.1692, 0.0141], ["N", 0.8383, 0.5024, 0.0141], ["N", 0.0035, 0.8363, 0.0144], ["N", 0.0043, 0.3354, 0.0151], ["Ga", 0.1675, 0.6662, 0.0574], ["Ga", 0.3332, 0.0007, 0.0576], ["Ga", 0.1674, 0.167, 0.0577], ["Ga", 0.3347, 0.5013, 0.0574], ["Ga", 0.5001, 0.8339, 0.0578], ["Ga", 0.501, 0.3344, 0.0573], ["Ga", 0.6668, 0.6666, 0.0581], ["Ga", 0.8345, 0.0003, 0.0585], ["Ga", 0.6659, 0.1669, 0.058], ["Ga", 0.8341, 0.5001, 0.0577], ["Ga", 0.0006, 0.8339, 0.0579], ["Ga", 0.0013, 0.3343, 0.0583], ["N", 0.0, 0.5, 0.0723], ["N", 0.1667, 0.8333, 0.0723], ["N", 0.0, 0.0, 0.0723], ["N", 0.1667, 0.3333, 0.0723], ["N", 0.3333, 0.6667, 0.0723], ["N", 0.3333, 0.1667, 0.0723], ["N", 0.5, 0.5, 0.0723], ["N", 0.6667, 0.8333, 0.0723], ["N", 0.5, 0.0, 0.0723], ["N", 0.6667, 0.3333, 0.0723], ["N", 0.8333, 0.6667, 0.0723], ["N", 0.8333, 0.1667, 0.0723], ["Ga", 0.0, 0.5, 0.116], ["Ga", 0.1667, 0.8333, 0.116], ["Ga", 0.0, 0.0, 0.116], ["Ga", 0.1667, 0.3333, 0.116], ["Ga", 0.3333, 0.6667, 0.116], ["Ga", 0.3333, 0.1667, 0.116], ["Ga", 0.5, 0.5, 0.116], ["Ga", 0.6667, 0.8333, 0.116], ["Ga", 0.5, 0.0, 0.116], ["Ga", 0.6667, 0.3333, 0.116], ["Ga", 0.8333, 0.6667, 0.116], ["Ga", 0.8333, 0.1667, 0.116], ["N", 0.1667, 0.6667, 0.1303], ["N", 0.3333, 1.0, 0.1303], ["N", 0.1667, 0.1667, 0.1303], ["N", 0.3333, 0.5, 0.1303], ["N", 0.5, 0.8333, 0.1303], ["N", 0.5, 0.3333, 0.1303], ["N", 0.6667, 0.6667, 0.1303], ["N", 0.8333, 1.0, 0.1303], ["N", 0.6667, 0.1667, 0.1303], ["N", 0.8333, 0.5, 0.1303], ["N", 0.0, 0.8333, 0.1303], ["N", 1.0, 0.3333, 0.1303], ["Ga", 0.1667, 0.6667, 0.174], ["Ga", 0.3333, 1.0, 0.174], ["Ga", 0.1667, 0.1667, 0.174], ["Ga", 0.3333, 0.5, 0.174], ["Ga", 0.5, 0.8333, 0.174], ["Ga", 0.5, 0.3333, 0.174], ["Ga", 0.6667, 0.6667, 0.174], ["Ga", 0.8333, 1.0, 0.174], ["Ga", 0.6667, 0.1667, 0.174], ["Ga", 0.8333, 0.5, 0.174], ["Ga", 0.0, 0.8333, 0.174], ["Ga", 1.0, 0.3333, 0.174], ["N", 0.0, 0.5, 0.1883], ["N", 0.1667, 0.8333, 0.1883], ["N", 0.0, 0.0, 0.1883], ["N", 0.1667, 0.3333, 0.1883], ["N", 0.3333, 0.6667, 0.1883], ["N", 0.3333, 0.1667, 0.1883], ["N", 0.5, 0.5, 0.1883], ["N", 0.6667, 0.8333, 0.1883], ["N", 0.5, 0.0, 0.1883], ["N", 0.6667, 0.3333, 0.1883], ["N", 0.8333, 0.6667, 0.1883], ["N", 0.8333, 0.1667, 0.1883], ["Ga", 0.0, 0.5, 0.2321], ["Ga", 0.1667, 0.8333, 0.2321], ["Ga", 0.0, 0.0, 0.2321], ["Ga", 0.1667, 0.3333, 0.2321], ["Ga", 0.3333, 0.6667, 0.2321], ["Ga", 0.3333, 0.1667, 0.2321], ["Ga", 0.5, 0.5, 0.2321], ["Ga", 0.6667, 0.8333, 0.2321], ["Ga", 0.5, 0.0, 0.2321], ["Ga", 0.6667, 0.3333, 0.2321], ["Ga", 0.8333, 0.6667, 0.2321], ["Ga", 0.8333, 0.1667, 0.2321], ["N", 0.1667, 0.6667, 0.2463], ["N", 0.3333, 1.0, 0.2463], ["N", 0.1667, 0.1667, 0.2463], ["N", 0.3333, 0.5, 0.2463], ["N", 0.5, 0.8333, 0.2463], ["N", 0.5, 0.3333, 0.2463], ["N", 0.6667, 0.6667, 0.2463], ["N", 0.8333, 1.0, 0.2463], ["N", 0.6667, 0.1667, 0.2463], ["N", 0.8333, 0.5, 0.2463], ["N", 0.0, 0.8333, 0.2463], ["N", 1.0, 0.3333, 0.2463], ["H", 0.3333, 1.0, 0.2691], ["H", 0.1667, 0.1667, 0.2691], ["H", 0.3333, 0.5, 0.2691], ["H", 0.5, 0.8333, 0.2691], ["H", 0.6667, 0.6667, 0.2691], ["H", 0.6667, 0.1667, 0.2691], ["H", 0.8333, 0.5, 0.2691], ["H", 0.0, 0.8333, 0.2691], ["H", 1.0, 0.3333, 0.2691], ["Zr", 0.8647, 0.0354, 0.9369], ["O", 0.9858, 0.2276, 0.8364], ["O", 0.0324, 0.9121, 0.7137], ["O", 0.986, 0.1424, 0.7196], ["Zr", 0.3164, 0.8276, 0.9345], ["O", 0.5077, 0.5101, 0.6675], ["O", 0.7703, 0.8684, 0.7344], ["O", 0.8214, 0.1623, 0.9614], ["Zr", 0.5019, 0.1729, 0.9304], ["Zr", 0.3836, 0.5461, 0.7045], ["Zr", 0.9982, 0.5704, 0.8716], ["O", 0.5176, 0.3527, 0.9082], ["O", 0.3002, 0.4294, 0.8488], ["Hf", 0.7259, 0.6644, 0.7548], ["Zr", 0.7743, 0.3956, 0.7552], ["O", 0.5828, 0.3211, 0.7238], ["O", 0.9773, 0.0184, 0.6671], ["O", 0.4702, 0.8096, 0.9044], ["Zr", 0.7998, 0.9832, 0.6937], ["O", 0.8549, 0.7978, 0.8282], ["O", 0.6567, 0.0196, 0.7203], ["O", 0.3931, 0.5362, 0.904], ["O", 0.3593, 0.011, 0.9048], ["O", 0.6929, 0.8568, 0.9606], ["Zr", 0.005, 0.7376, 0.6988], ["O", 0.5298, 0.6676, 0.8511], ["O", 0.3656, 0.6973, 0.7768], ["O", 0.2196, 0.244, 0.8977], ["O", 0.8319, 0.6483, 0.6679], ["O", 0.434, 0.8791, 0.8562], ["O", 0.8231, 0.6556, 0.9602], ["O", 0.0813, 0.7508, 0.8468], ["Zr", 0.3469, 0.8324, 0.6917], ["O", 0.2202, 0.1261, 0.7384], ["O", 0.6558, 0.4738, 0.7753], ["O", 0.1653, 0.497, 0.7198], ["O", 0.4039, 0.0259, 0.715], ["O", 0.9476, 0.2188, 0.908], ["O", 0.28, 0.6488, 0.8294], ["Zr", 0.6097, 0.1606, 0.6992], ["O", 0.1365, 0.3122, 0.6696], ["Zr", 0.5755, 0.8671, 0.7545], ["Zr", 0.3377, 0.6481, 0.8719], ["Zr", 0.2586, 0.9227, 0.8657], ["O", 0.8221, 0.5876, 0.7227], ["O", 0.2064, 0.7378, 0.8933], ["O", 0.6612, 0.6356, 0.9036], ["Zr", 0.3864, 0.8469, 0.8085], ["O", 0.1578, 0.0204, 0.8479], ["O", 0.3385, 0.6611, 0.669], ["O", 0.4372, 0.7498, 0.721], ["Zr", 0.9815, 0.0088, 0.7547], ["O", 0.673, 0.8383, 0.6671], ["O", 0.1882, 0.8007, 0.7836], ["Zr", 0.4035, 0.326, 0.7505], ["O", 0.6808, 0.5111, 0.85], ["O", 0.3299, 0.3418, 0.7088], ["O", 0.3661, 0.2065, 0.9575], ["Zr", 0.329, 0.3526, 0.9331], ["O", 0.4639, 0.2799, 0.8439], ["Hf", 0.3024, 0.1589, 0.8165], ["Zr", 0.5048, 0.4672, 0.8691], ["O", 0.1194, 0.4843, 0.8801], ["O", 0.3782, 0.7033, 0.9571], ["O", 0.4733, 0.008, 0.958], ["O", 0.7496, 0.9831, 0.8486], ["O", 0.9627, 0.5417, 0.7636], ["O", 0.7451, 0.2713, 0.7923], ["O", 0.2868, 0.1299, 0.6656], ["Zr", 0.7117, 0.5252, 0.9305], ["O", 0.453, 0.953, 0.7658], ["O", 0.4106, 0.1664, 0.7773], ["O", 0.9995, 0.0097, 0.9588], ["O", 0.603, 0.925, 0.8028], ["O", 0.8134, 0.3035, 0.7196], ["O", 0.9904, 0.4849, 0.6693], ["Zr", 0.3071, 0.5024, 0.7992], ["O", 0.3804, 0.4949, 0.7543], ["O", 0.5859, 0.5865, 0.7198], ["O", 0.3082, 0.3172, 0.7937], ["O", 0.1806, 0.7651, 0.7242], ["Hf", 0.1621, 0.6113, 0.7569], ["O", 0.1673, 0.8067, 0.6676], ["Zr", 0.5649, 0.7222, 0.9285], ["O", 0.3441, 0.996, 0.8238], ["Hf", 0.6243, 0.0002, 0.8796], ["O", 0.6805, 0.3342, 0.9554], ["O", 0.5004, 0.9955, 0.6667], ["O", 0.8694, 0.0514, 0.7836], ["Hf", 0.6572, 0.491, 0.6906], ["O", 0.7254, 0.9186, 0.9054], ["Zr", 0.163, 0.1467, 0.6935], ["Zr", 0.1057, 0.297, 0.8719], ["O", 0.8816, 0.4451, 0.8412], ["O", 0.5229, 0.5249, 0.9562], ["Zr", 0.8635, 0.3239, 0.9312], ["O", 0.1719, 0.8136, 0.9598], ["O", 0.1292, 0.0209, 0.7884], ["O", 0.6228, 0.7238, 0.7827], ["O", 0.6687, 0.1658, 0.8473], ["Hf", 0.6833, 0.8034, 0.825], ["Zr", 0.0326, 0.8383, 0.8108], ["Zr", 0.2913, 0.9822, 0.7541], ["O", 0.8579, 0.4904, 0.9061], ["Hf", 0.8048, 0.1376, 0.8155], ["O", 0.6457, 0.3207, 0.6675], ["Zr", 0.6768, 0.3413, 0.8304], ["Zr", 0.9967, 0.3469, 0.6956], ["O", 0.6624, 0.1587, 0.909], ["O", 0.191, 0.3462, 0.9599], ["O", 0.9862, 0.4615, 0.9591], ["O", 0.1296, 0.4501, 0.7839], ["O", 0.8154, 0.1636, 0.6706], ["O", 0.9205, 0.8002, 0.7699]]}, "structure_after_r2scan": {"lattice_angstrom": [[9.567, 5.524, 0.0], [-9.567, 5.524, 0.0], [0.0, 0.0, 44.769]], "sites_fractional": [["Ga", 0.9961, 0.497, 0.6281], ["Ga", 0.1651, 0.8303, 0.6261], ["Ga", 0.9944, 0.0011, 0.6265], ["Ga", 0.1599, 0.3276, 0.6279], ["Ga", 0.3298, 0.6608, 0.6273], ["Ga", 0.3272, 0.1611, 0.6263], ["Ga", 0.4956, 0.497, 0.6264], ["Ga", 0.6631, 0.8293, 0.6267], ["Ga", 0.4984, 0.9968, 0.6251], ["Ga", 0.6624, 0.3291, 0.6258], ["Ga", 0.8305, 0.6641, 0.6261], ["Ga", 0.8282, 0.1629, 0.6282], ["N", 0.1633, 0.6618, 0.6127], ["N", 0.3309, 0.9962, 0.6119], ["N", 0.1623, 0.1653, 0.6119], ["N", 0.3275, 0.4941, 0.6131], ["N", 0.4956, 0.8279, 0.6123], ["N", 0.4953, 0.3295, 0.6125], ["N", 0.6641, 0.6635, 0.6122], ["N", 0.8274, 0.9986, 0.612], ["N", 0.6647, 0.1644, 0.6123], ["N", 0.8306, 0.497, 0.6125], ["N", 0.998, 0.8332, 0.6134], ["N", 0.9948, 0.3297, 0.6133], ["Ga", 0.1663, 0.6656, 0.5691], ["Ga", 0.333, 0.9997, 0.5686], ["Ga", 0.166, 0.167, 0.5688], ["Ga", 0.3322, 0.4989, 0.5692], ["Ga", 0.4995, 0.8323, 0.5688], ["Ga", 0.4992, 0.3329, 0.5689], ["Ga", 0.6665, 0.6666, 0.5688], ["Ga", 0.8326, 0.0003, 0.5688], ["Ga", 0.6672, 0.1665, 0.5687], ["Ga", 0.8335, 0.4997, 0.5689], ["Ga", 0.9999, 0.8338, 0.5691], ["Ga", 0.9993, 0.3327, 0.5695], ["N", 0.0, 0.5, 0.5544], ["N", 0.1667, 0.8333, 0.5544], ["N", 0.0, 0.0, 0.5544], ["N", 0.1667, 0.3333, 0.5544], ["N", 0.3333, 0.6667, 0.5544], ["N", 0.3333, 0.1667, 0.5544], ["N", 0.5, 0.5, 0.5544], ["N", 0.6667, 0.8333, 0.5544], ["N", 0.5, 0.0, 0.5544], ["N", 0.6667, 0.3333, 0.5544], ["N", 0.8333, 0.6667, 0.5544], ["N", 0.8333, 0.1667, 0.5544], ["Ga", 0.0, 0.5, 0.5107], ["Ga", 0.1667, 0.8333, 0.5107], ["Ga", 0.0, 0.0, 0.5107], ["Ga", 0.1667, 0.3333, 0.5107], ["Ga", 0.3333, 0.6667, 0.5107], ["Ga", 0.3333, 0.1667, 0.5107], ["Ga", 0.5, 0.5, 0.5107], ["Ga", 0.6667, 0.8333, 0.5107], ["Ga", 0.5, 0.0, 0.5107], ["Ga", 0.6667, 0.3333, 0.5107], ["Ga", 0.8333, 0.6667, 0.5107], ["Ga", 0.8333, 0.1667, 0.5107], ["N", 0.1667, 0.6667, 0.4964], ["N", 0.3333, 1.0, 0.4964], ["N", 0.1667, 0.1667, 0.4964], ["N", 0.3333, 0.5, 0.4964], ["N", 0.5, 0.8333, 0.4964], ["N", 0.5, 0.3333, 0.4964], ["N", 0.6667, 0.6667, 0.4964], ["N", 0.8333, 1.0, 0.4964], ["N", 0.6667, 0.1667, 0.4964], ["N", 0.8333, 0.5, 0.4964], ["N", 0.0, 0.8333, 0.4964], ["N", 1.0, 0.3333, 0.4964], ["Ga", 0.1667, 0.6667, 0.4527], ["Ga", 0.3333, 1.0, 0.4527], ["Ga", 0.1667, 0.1667, 0.4527], ["Ga", 0.3333, 0.5, 0.4527], ["Ga", 0.5, 0.8333, 0.4527], ["Ga", 0.5, 0.3333, 0.4527], ["Ga", 0.6667, 0.6667, 0.4527], ["Ga", 0.8333, 1.0, 0.4527], ["Ga", 0.6667, 0.1667, 0.4527], ["Ga", 0.8333, 0.5, 0.4527], ["Ga", 0.0, 0.8333, 0.4527], ["Ga", 1.0, 0.3333, 0.4527], ["N", 0.0, 0.5, 0.4384], ["N", 0.1667, 0.8333, 0.4384], ["N", 0.0, 0.0, 0.4384], ["N", 0.1667, 0.3333, 0.4384], ["N", 0.3333, 0.6667, 0.4384], ["N", 0.3333, 0.1667, 0.4384], ["N", 0.5, 0.5, 0.4384], ["N", 0.6667, 0.8333, 0.4384], ["N", 0.5, 0.0, 0.4384], ["N", 0.6667, 0.3333, 0.4384], ["N", 0.8333, 0.6667, 0.4384], ["N", 0.8333, 0.1667, 0.4384], ["Ga", 0.0, 0.5, 0.3947], ["Ga", 0.1667, 0.8333, 0.3947], ["Ga", 0.0, 0.0, 0.3947], ["Ga", 0.1667, 0.3333, 0.3947], ["Ga", 0.3333, 0.6667, 0.3947], ["Ga", 0.3333, 0.1667, 0.3947], ["Ga", 0.5, 0.5, 0.3947], ["Ga", 0.6667, 0.8333, 0.3947], ["Ga", 0.5, 0.0, 0.3947], ["Ga", 0.6667, 0.3333, 0.3947], ["Ga", 0.8333, 0.6667, 0.3947], ["Ga", 0.8333, 0.1667, 0.3947], ["N", 0.1667, 0.6667, 0.3804], ["N", 0.3333, 1.0, 0.3804], ["N", 0.1667, 0.1667, 0.3804], ["N", 0.3333, 0.5, 0.3804], ["N", 0.5, 0.8333, 0.3804], ["N", 0.5, 0.3333, 0.3804], ["N", 0.6667, 0.6667, 0.3804], ["N", 0.8333, 1.0, 0.3804], ["N", 0.6667, 0.1667, 0.3804], ["N", 0.8333, 0.5, 0.3804], ["N", 0.0, 0.8333, 0.3804], ["N", 1.0, 0.3333, 0.3804], ["H", 0.3333, 1.0, 0.3576], ["H", 0.1667, 0.1667, 0.3576], ["H", 0.3333, 0.5, 0.3576], ["H", 0.5, 0.8333, 0.3576], ["H", 0.6667, 0.6667, 0.3576], ["H", 0.6667, 0.1667, 0.3576], ["H", 0.8333, 0.5, 0.3576], ["H", 0.0, 0.8333, 0.3576], ["H", 1.0, 0.3333, 0.3576], ["Ga", 0.0042, 0.5006, 0.9992], ["Ga", 0.1671, 0.833, 0.0001], ["Ga", 0.0055, 0.0032, 0.9996], ["Ga", 0.17, 0.3368, 0.0005], ["Ga", 0.3405, 0.671, 0.9985], ["Ga", 0.3374, 0.1721, 0.9993], ["Ga", 0.5074, 0.5079, 0.9989], ["Ga", 0.673, 0.8393, 0.0016], ["Ga", 0.4996, 0.0026, 0.9997], ["Ga", 0.673, 0.338, 0.9994], ["Ga", 0.8376, 0.6707, 0.0005], ["Ga", 0.8358, 0.1693, 0.0029], ["N", 0.1714, 0.6665, 0.0136], ["N", 0.3337, 0.0037, 0.014], ["N", 0.1716, 0.1698, 0.0141], ["N", 0.3399, 0.5055, 0.0137], ["N", 0.5043, 0.8391, 0.0141], ["N", 0.5066, 0.3396, 0.0132], ["N", 0.6707, 0.6711, 0.0147], ["N", 0.8395, 0.0043, 0.0153], ["N", 0.6665, 0.1693, 0.0141], ["N", 0.838, 0.5023, 0.0141], ["N", 0.0033, 0.8362, 0.0143], ["N", 0.0038, 0.3351, 0.0151], ["Ga", 0.1674, 0.6662, 0.0574], ["Ga", 0.3331, 0.0007, 0.0576], ["Ga", 0.1673, 0.1669, 0.0577], ["Ga", 0.3346, 0.5013, 0.0575], ["Ga", 0.5001, 0.834, 0.0578], ["Ga", 0.501, 0.3345, 0.0573], ["Ga", 0.6669, 0.6667, 0.0581], ["Ga", 0.8345, 0.0003, 0.0585], ["Ga", 0.6659, 0.1669, 0.058], ["Ga", 0.834, 0.5001, 0.0577], ["Ga", 0.0005, 0.8339, 0.0578], ["Ga", 0.0011, 0.3342, 0.0583], ["N", 0.0, 0.5, 0.0723], ["N", 0.1667, 0.8333, 0.0723], ["N", 0.0, 0.0, 0.0723], ["N", 0.1667, 0.3333, 0.0723], ["N", 0.3333, 0.6667, 0.0723], ["N", 0.3333, 0.1667, 0.0723], ["N", 0.5, 0.5, 0.0723], ["N", 0.6667, 0.8333, 0.0723], ["N", 0.5, 0.0, 0.0723], ["N", 0.6667, 0.3333, 0.0723], ["N", 0.8333, 0.6667, 0.0723], ["N", 0.8333, 0.1667, 0.0723], ["Ga", 0.0, 0.5, 0.116], ["Ga", 0.1667, 0.8333, 0.116], ["Ga", 0.0, 0.0, 0.116], ["Ga", 0.1667, 0.3333, 0.116], ["Ga", 0.3333, 0.6667, 0.116], ["Ga", 0.3333, 0.1667, 0.116], ["Ga", 0.5, 0.5, 0.116], ["Ga", 0.6667, 0.8333, 0.116], ["Ga", 0.5, 0.0, 0.116], ["Ga", 0.6667, 0.3333, 0.116], ["Ga", 0.8333, 0.6667, 0.116], ["Ga", 0.8333, 0.1667, 0.116], ["N", 0.1667, 0.6667, 0.1303], ["N", 0.3333, 1.0, 0.1303], ["N", 0.1667, 0.1667, 0.1303], ["N", 0.3333, 0.5, 0.1303], ["N", 0.5, 0.8333, 0.1303], ["N", 0.5, 0.3333, 0.1303], ["N", 0.6667, 0.6667, 0.1303], ["N", 0.8333, 1.0, 0.1303], ["N", 0.6667, 0.1667, 0.1303], ["N", 0.8333, 0.5, 0.1303], ["N", 0.0, 0.8333, 0.1303], ["N", 1.0, 0.3333, 0.1303], ["Ga", 0.1667, 0.6667, 0.174], ["Ga", 0.3333, 1.0, 0.174], ["Ga", 0.1667, 0.1667, 0.174], ["Ga", 0.3333, 0.5, 0.174], ["Ga", 0.5, 0.8333, 0.174], ["Ga", 0.5, 0.3333, 0.174], ["Ga", 0.6667, 0.6667, 0.174], ["Ga", 0.8333, 1.0, 0.174], ["Ga", 0.6667, 0.1667, 0.174], ["Ga", 0.8333, 0.5, 0.174], ["Ga", 0.0, 0.8333, 0.174], ["Ga", 1.0, 0.3333, 0.174], ["N", 0.0, 0.5, 0.1883], ["N", 0.1667, 0.8333, 0.1883], ["N", 0.0, 0.0, 0.1883], ["N", 0.1667, 0.3333, 0.1883], ["N", 0.3333, 0.6667, 0.1883], ["N", 0.3333, 0.1667, 0.1883], ["N", 0.5, 0.5, 0.1883], ["N", 0.6667, 0.8333, 0.1883], ["N", 0.5, 0.0, 0.1883], ["N", 0.6667, 0.3333, 0.1883], ["N", 0.8333, 0.6667, 0.1883], ["N", 0.8333, 0.1667, 0.1883], ["Ga", 0.0, 0.5, 0.2321], ["Ga", 0.1667, 0.8333, 0.2321], ["Ga", 0.0, 0.0, 0.2321], ["Ga", 0.1667, 0.3333, 0.2321], ["Ga", 0.3333, 0.6667, 0.2321], ["Ga", 0.3333, 0.1667, 0.2321], ["Ga", 0.5, 0.5, 0.2321], ["Ga", 0.6667, 0.8333, 0.2321], ["Ga", 0.5, 0.0, 0.2321], ["Ga", 0.6667, 0.3333, 0.2321], ["Ga", 0.8333, 0.6667, 0.2321], ["Ga", 0.8333, 0.1667, 0.2321], ["N", 0.1667, 0.6667, 0.2463], ["N", 0.3333, 1.0, 0.2463], ["N", 0.1667, 0.1667, 0.2463], ["N", 0.3333, 0.5, 0.2463], ["N", 0.5, 0.8333, 0.2463], ["N", 0.5, 0.3333, 0.2463], ["N", 0.6667, 0.6667, 0.2463], ["N", 0.8333, 1.0, 0.2463], ["N", 0.6667, 0.1667, 0.2463], ["N", 0.8333, 0.5, 0.2463], ["N", 0.0, 0.8333, 0.2463], ["N", 1.0, 0.3333, 0.2463], ["H", 0.3333, 1.0, 0.2691], ["H", 0.1667, 0.1667, 0.2691], ["H", 0.3333, 0.5, 0.2691], ["H", 0.5, 0.8333, 0.2691], ["H", 0.6667, 0.6667, 0.2691], ["H", 0.6667, 0.1667, 0.2691], ["H", 0.8333, 0.5, 0.2691], ["H", 0.0, 0.8333, 0.2691], ["H", 1.0, 0.3333, 0.2691], ["Zr", 0.864, 0.0339, 0.9367], ["O", 0.9822, 0.2252, 0.8374], ["O", 0.0235, 0.9095, 0.7128], ["O", 0.9865, 0.1432, 0.7197], ["Zr", 0.3157, 0.8265, 0.9346], ["O", 0.5059, 0.5072, 0.6676], ["O", 0.7674, 0.8677, 0.7353], ["O", 0.8213, 0.1609, 0.9613], ["Zr", 0.5012, 0.1719, 0.9306], ["Zr", 0.3834, 0.5461, 0.7046], ["Zr", 0.9985, 0.5719, 0.872], ["O", 0.517, 0.3519, 0.9085], ["O", 0.3011, 0.4262, 0.8487], ["Hf", 0.7249, 0.6645, 0.7548], ["Zr", 0.774, 0.3948, 0.7551], ["O", 0.5827, 0.3198, 0.7236], ["O", 0.979, 0.0243, 0.6668], ["O", 0.4696, 0.8099, 0.9044], ["Zr", 0.8014, 0.9838, 0.6942], ["O", 0.8607, 0.8052, 0.8281], ["O", 0.6547, 0.0175, 0.72], ["O", 0.3921, 0.5365, 0.9044], ["O", 0.3614, 0.0105, 0.9049], ["O", 0.6921, 0.8553, 0.9605], ["Zr", 0.0033, 0.7366, 0.6989], ["O", 0.5291, 0.6679, 0.8521], ["O", 0.3689, 0.7004, 0.7767], ["O", 0.2208, 0.2467, 0.8984], ["O", 0.8308, 0.6465, 0.6678], ["O", 0.434, 0.8842, 0.8561], ["O", 0.8235, 0.6542, 0.9602], ["O", 0.079, 0.7526, 0.8474], ["Zr", 0.3457, 0.8322, 0.6917], ["O", 0.2184, 0.1216, 0.7385], ["O", 0.6537, 0.472, 0.7747], ["O", 0.1661, 0.4975, 0.7202], ["O", 0.4049, 0.0248, 0.7153], ["O", 0.948, 0.2192, 0.9081], ["O", 0.2844, 0.6511, 0.8295], ["Zr", 0.6102, 0.1601, 0.6991], ["O", 0.1388, 0.3158, 0.6699], ["Zr", 0.5746, 0.8651, 0.7548], ["Zr", 0.3381, 0.6496, 0.8721], ["Zr", 0.2571, 0.9244, 0.8659], ["O", 0.8214, 0.5862, 0.7229], ["O", 0.206, 0.7375, 0.8935], ["O", 0.6615, 0.6344, 0.9037], ["Zr", 0.3891, 0.8484, 0.8088], ["O", 0.1636, 0.0297, 0.8499], ["O", 0.3383, 0.6618, 0.6689], ["O", 0.4361, 0.7497, 0.7209], ["Zr", 0.983, 0.0091, 0.7551], ["O", 0.6764, 0.8404, 0.6672], ["O", 0.1895, 0.7984, 0.7829], ["Zr", 0.405, 0.3272, 0.751], ["O", 0.6727, 0.5136, 0.8475], ["O", 0.3281, 0.3419, 0.7098], ["O", 0.3659, 0.2061, 0.9578], ["Zr", 0.3296, 0.3532, 0.9337], ["O", 0.4639, 0.2754, 0.8445], ["Hf", 0.3009, 0.1594, 0.8171], ["Zr", 0.5009, 0.4637, 0.8691], ["O", 0.1195, 0.4846, 0.8793], ["O", 0.3768, 0.7027, 0.9573], ["O", 0.4727, 0.0074, 0.9582], ["O", 0.7465, 0.9815, 0.8487], ["O", 0.9627, 0.5403, 0.7635], ["O", 0.7463, 0.2721, 0.7924], ["O", 0.2886, 0.1341, 0.6659], ["Zr", 0.7116, 0.524, 0.9306], ["O", 0.458, 0.9573, 0.7666], ["O", 0.4118, 0.1684, 0.7779], ["O", 0.9983, 0.0085, 0.9588], ["O", 0.6051, 0.9232, 0.803], ["O", 0.8134, 0.302, 0.7198], ["O", 0.9903, 0.4843, 0.6694], ["Zr", 0.312, 0.5046, 0.7991], ["O", 0.3846, 0.4975, 0.7549], ["O", 0.5855, 0.5854, 0.7198], ["O", 0.3076, 0.3168, 0.7937], ["O", 0.1797, 0.7651, 0.724], ["Hf", 0.1625, 0.6124, 0.7573], ["O", 0.1669, 0.8078, 0.6676], ["Zr", 0.5648, 0.7215, 0.9282], ["O", 0.3306, 0.988, 0.8225], ["Hf", 0.6234, 0.0018, 0.8795], ["O", 0.6798, 0.3336, 0.9558], ["O", 0.4986, 0.9954, 0.6666], ["O", 0.8737, 0.058, 0.7832], ["Hf", 0.6567, 0.49, 0.6906], ["O", 0.7239, 0.9179, 0.9053], ["Zr", 0.1635, 0.1477, 0.6939], ["Zr", 0.1057, 0.2963, 0.8722], ["O", 0.8788, 0.4508, 0.8413], ["O", 0.5227, 0.5246, 0.9564], ["Zr", 0.8635, 0.323, 0.9314], ["O", 0.1716, 0.8141, 0.9598], ["O", 0.127, 0.0215, 0.7894], ["O", 0.6231, 0.7199, 0.7838], ["O", 0.6692, 0.1679, 0.8475], ["Hf", 0.6835, 0.8005, 0.8259], ["Zr", 0.0332, 0.8358, 0.8101], ["Zr", 0.2969, 0.9843, 0.7546], ["O", 0.8564, 0.4883, 0.9061], ["Hf", 0.8039, 0.1366, 0.8155], ["O", 0.6473, 0.3214, 0.6674], ["Zr", 0.6757, 0.3425, 0.8299], ["Zr", 0.9979, 0.3478, 0.696], ["O", 0.6629, 0.1586, 0.9095], ["O", 0.1904, 0.3449, 0.9601], ["O", 0.9859, 0.4608, 0.9593], ["O", 0.1343, 0.4536, 0.7843], ["O", 0.8146, 0.1631, 0.6708], ["O", 0.9215, 0.7987, 0.7696]]}, "definitions": "The barrier for holes is the channel's valence edge less the insulator's, and that for electrons is the insulator's conduction edge less the channel's. By our own rule, the glass's valence edge passes over one filled level for every 20 anions, which in oxides usually puts it 0.2 to 0.7 eV under the highest, and with nitrogen can put it further. Its conduction edge passes over up to as many empty levels that are spread over fewer than ten atoms.", "notes_on_the_results": {"known_limit": "Against 12 measured cases on GaN and SiC, ten of this method's conduction edges were within about 0.8 eV, as often high as low. MgO's was about 3 eV too low, and that of an oxide of Al and Ti 1.5 eV too high. So a change in the barrier for electrons between insulators was no better than predicting none. "}, "run_times": ["r²SCAN and HSE06 on the channel's crystal (4 atoms): 11 s on 16 vCPUs (Intel Xeon).", "melt, quench and vibrations of the glass with PET-MAD, 6 runs (105 atoms): 776 to 2,480 s each on 4 vCPUs (AMD EPYC, Intel Xeon).", "r²SCAN relaxation of the glass in the DFT code, 6 runs (105 atoms): 126 to 591 s each on 16 vCPUs (AMD EPYC, Intel Xeon).", "levels of the glass in the DFT code, once with HSE06 and twice with dielectric-dependent PBE0, 6 runs (105 atoms): 230 to 538 s each on 16 vCPUs (AMD EPYC, Intel Xeon).", "melt and quench of the insulator on the channel with PET-MAD, 10 runs (282 atoms): 993 to 2,951 s each on 16 vCPUs (AMD EPYC).", "r²SCAN relaxation of the stack in the DFT code, 10 runs (372 atoms): 330 to 698 s each on 16 vCPUs (AMD EPYC, Intel Xeon)."]}